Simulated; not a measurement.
{"material": "amorphous Hf₀.₈Ga₀.₂O₁.₉ on 4H-SiC", "family": "amorphous insulators on GaN and silicon carbide", "design": {"channel": "4H-SiC", "host": "Hf", "guest": "Ga", "share": 0.2, "nitrogen": 0}, "what": "one periodic stack of amorphous Hf₀.₈Ga₀.₂O₁.₉ and 4H-SiC(0001), with two interfaces", "formula": "Ga6Hf24C120H24O69Si120", "method": "Quenched from the melt with the learned potential PET-MAD, and partly relaxed in r²SCAN with the channel's inner planes held. The barriers use this stack's line-up, HSE06 edges for the channel, and dielectric-dependent PBE0 edges for the vibrating glass. The channel is two mirrored halves, whose backs are capped with hydrogen and face each other across a gap.", "check_against_measurements": {"summary": "Barriers for holes were compared with 18 photoemission values from three groups, mostly of simple oxides on GaN. A change of insulator within one group's values was 0.63 eV off, against 1.03 eV for predicting no change, but among the metal oxides alone it was hardly better than predicting no change. Barriers for electrons failed the same check (1.6 eV off, no better than no change), and oxynitrides, the interface's own dipole and the other properties are unchecked.", "properties": {"barrier for holes": {"bar": "missed, with an error in a change of 0.63 eV, where 0.5 was allowed and predicting no change gives 1.03", "least_change_taken_as_resolved": "0.65 eV"}}, "failed": {"barrier for electrons": "an error in a change of 1.63 eV, against a bar of 0.50 and 1.60 for predicting no change"}}, "known_limit": "Against 12 measured cases on GaN and SiC, ten of this method's conduction edges were within about 0.8 eV, as often high as low. MgO's was about 3 eV too low, and that of an oxide of Al and Ti 1.5 eV too high. So a change in the barrier for electrons between insulators was no better than predicting none.", "caveats": ["By our own rule, a cell is partly crystallised if its cations' strongest Bragg peak is over half a perfect crystal's. Glassy ones have 0.15 to 0.4 of it, and some lie between.", "The hybrid's gaps of these glasses can miss those of real films by about 2 eV either way. Silica's is 9.9 eV against a measured 8.9 (Afanas'ev and Stesmans, 2000), and MgO's barriers on GaN are 2.3 eV for holes and 0.1 for electrons, against a measured 1.2 and 2.8 (Supardan and colleagues, 2019)."], "against_photoemission": "This very pair wasn't compared. In the check's HfO₂ on 4H-SiC, the insulator's conduction edge over the channel's valence edge is 0.23 eV above one group's measured value, and the barrier for holes is 0.57 eV above one group's measured value. This design may miss by another amount.", "quench_ps": 13.8, "partly_crystallised": false, "strongest_bragg_peak_of_the_cations": 0.35, "barriers_ev": {"electrons": 0.332, "holes": 2.249}, "r2scan_gap_at_one_k_point_ev": 3.036, "largest_force_left_ev_angstrom": 0.075, "structure_from_learned_potential": {"lattice_angstrom": [[9.228, 5.328, 0.0], [-9.228, 5.328, 0.0], [0.0, 0.0, 43.285]], "sites_fractional": [["Si", 0.9946, 0.4994, 0.6333], ["Si", 0.1635, 0.8345, 0.6327], ["Si", 0.9945, 0.9972, 0.635], ["Si", 0.163, 0.334, 0.6335], ["Si", 0.329, 0.6686, 0.6315], ["Si", 0.3284, 0.164, 0.6346], ["Si", 0.4919, 0.4996, 0.6327], ["Si", 0.6647, 0.8349, 0.6337], ["Si", 0.4944, 0.9996, 0.6338], ["Si", 0.6618, 0.3338, 0.6331], ["Si", 0.8287, 0.6648, 0.6326], ["Si", 0.8294, 0.1672, 0.6328], ["C", 0.1616, 0.6668, 0.6185], ["C", 0.3294, 0.9997, 0.6181], ["C", 0.1613, 0.1648, 0.6204], ["C", 0.3284, 0.5001, 0.6179], ["C", 0.4989, 0.8345, 0.619], ["C", 0.494, 0.333, 0.6195], ["C", 0.6625, 0.6661, 0.6193], ["C", 0.8311, 0.9998, 0.6191], ["C", 0.6625, 0.1667, 0.619], ["C", 0.8293, 0.5003, 0.6182], ["C", 0.995, 0.8326, 0.6193], ["C", 0.997, 0.3338, 0.6189], ["Si", 0.1656, 0.6667, 0.5749], ["Si", 0.3328, 0.0001, 0.575], ["Si", 0.1654, 0.1659, 0.5758], ["Si", 0.3324, 0.4997, 0.5746], ["Si", 0.5002, 0.8339, 0.5751], ["Si", 0.4987, 0.333, 0.5754], ["Si", 0.6659, 0.6665, 0.5751], ["Si", 0.8332, 0.9999, 0.5752], ["Si", 0.6658, 0.1666, 0.5753], ["Si", 0.8328, 0.5002, 0.5748], ["Si", 0.9992, 0.8335, 0.5752], ["Si", 0.9996, 0.3335, 0.5752], ["C", 0.1667, 0.5, 0.5605], ["C", 0.3333, 0.8333, 0.5605], ["C", 0.1667, 1.0, 0.5605], ["C", 0.3333, 0.3333, 0.5605], ["C", 0.5, 0.6667, 0.5605], ["C", 0.5, 0.1667, 0.5605], ["C", 0.6667, 0.5, 0.5605], ["C", 0.8333, 0.8333, 0.5605], ["C", 0.6667, 1.0, 0.5605], ["C", 0.8333, 0.3333, 0.5605], ["C", 0.0, 0.6667, 0.5605], ["C", 0.0, 0.1667, 0.5605], ["Si", 0.1667, 0.5, 0.5168], ["Si", 0.3333, 0.8333, 0.5168], ["Si", 0.1667, 1.0, 0.5168], ["Si", 0.3333, 0.3333, 0.5168], ["Si", 0.5, 0.6667, 0.5168], ["Si", 0.5, 0.1667, 0.5168], ["Si", 0.6667, 0.5, 0.5168], ["Si", 0.8333, 0.8333, 0.5168], ["Si", 0.6667, 1.0, 0.5168], ["Si", 0.8333, 0.3333, 0.5168], ["Si", 0.0, 0.6667, 0.5168], ["Si", 0.0, 0.1667, 0.5168], ["C", 0.1667, 0.6667, 0.5022], ["C", 0.3333, 0.0, 0.5022], ["C", 0.1667, 0.1667, 0.5022], ["C", 0.3333, 0.5, 0.5022], ["C", 0.5, 0.8333, 0.5022], ["C", 0.5, 0.3333, 0.5022], ["C", 0.6667, 0.6667, 0.5022], ["C", 0.8333, 0.0, 0.5022], ["C", 0.6667, 0.1667, 0.5022], ["C", 0.8333, 0.5, 0.5022], ["C", 0.0, 0.8333, 0.5022], ["C", 0.0, 0.3333, 0.5022], ["Si", 0.1667, 0.6667, 0.4586], ["Si", 0.3333, 0.0, 0.4586], ["Si", 0.1667, 0.1667, 0.4586], ["Si", 0.3333, 0.5, 0.4586], ["Si", 0.5, 0.8333, 0.4586], ["Si", 0.5, 0.3333, 0.4586], ["Si", 0.6667, 0.6667, 0.4586], ["Si", 0.8333, 0.0, 0.4586], ["Si", 0.6667, 0.1667, 0.4586], ["Si", 0.8333, 0.5, 0.4586], ["Si", 0.0, 0.8333, 0.4586], ["Si", 0.0, 0.3333, 0.4586], ["C", 1.0, 0.5, 0.4442], ["C", 0.1667, 0.8333, 0.4442], ["C", 0.0, 0.0, 0.4442], ["C", 0.1667, 0.3333, 0.4442], ["C", 0.3333, 0.6667, 0.4442], ["C", 0.3333, 0.1667, 0.4442], ["C", 0.5, 0.5, 0.4442], ["C", 0.6667, 0.8333, 0.4442], ["C", 0.5, 1.0, 0.4442], ["C", 0.6667, 0.3333, 0.4442], ["C", 0.8333, 0.6667, 0.4442], ["C", 0.8333, 0.1667, 0.4442], ["Si", 1.0, 0.5, 0.4004], ["Si", 0.1667, 0.8333, 0.4004], ["Si", 0.0, 0.0, 0.4004], ["Si", 0.1667, 0.3333, 0.4004], ["Si", 0.3333, 0.6667, 0.4004], ["Si", 0.3333, 0.1667, 0.4004], ["Si", 0.5, 0.5, 0.4004], ["Si", 0.6667, 0.8333, 0.4004], ["Si", 0.5, 1.0, 0.4004], ["Si", 0.6667, 0.3333, 0.4004], ["Si", 0.8333, 0.6667, 0.4004], ["Si", 0.8333, 0.1667, 0.4004], ["C", 0.1667, 0.6667, 0.3859], ["C", 0.3333, 0.0, 0.3859], ["C", 0.1667, 0.1667, 0.3859], ["C", 0.3333, 0.5, 0.3859], ["C", 0.5, 0.8333, 0.3859], ["C", 0.5, 0.3333, 0.3859], ["C", 0.6667, 0.6667, 0.3859], ["C", 0.8333, 0.0, 0.3859], ["C", 0.6667, 0.1667, 0.3859], ["C", 0.8333, 0.5, 0.3859], ["C", 0.0, 0.8333, 0.3859], ["C", 0.0, 0.3333, 0.3859], ["H", 0.1667, 0.6667, 0.3611], ["H", 0.3333, 0.0, 0.3611], ["H", 0.1667, 0.1667, 0.3611], ["H", 0.3333, 0.5, 0.3611], ["H", 0.5, 0.8333, 0.3611], ["H", 0.5, 0.3333, 0.3611], ["H", 0.6667, 0.6667, 0.3611], ["H", 0.8333, 0.0, 0.3611], ["H", 0.6667, 0.1667, 0.3611], ["H", 0.8333, 0.5, 0.3611], ["H", 0.0, 0.8333, 0.3611], ["H", 0.0, 0.3333, 0.3611], ["Si", 0.0048, 0.5016, 0.9987], ["Si", 0.1661, 0.8352, 1.0], ["Si", 0.0059, 0.0046, 0.0009], ["Si", 0.1677, 0.3326, 0.0007], ["Si", 0.3339, 0.6711, 0.9986], ["Si", 0.3389, 0.1704, 0.0015], ["Si", 0.5033, 0.5061, 0.999], ["Si", 0.6692, 0.8402, 0.9999], ["Si", 0.5046, 0.0043, 0.9991], ["Si", 0.6692, 0.3381, 0.0003], ["Si", 0.8335, 0.6738, 0.999], ["Si", 0.8367, 0.1737, 0.0001], ["C", 0.1675, 0.6692, 0.0142], ["C", 0.3358, 0.0008, 0.014], ["C", 0.1705, 0.1695, 0.0156], ["C", 0.3342, 0.5027, 0.0132], ["C", 0.5015, 0.8364, 0.014], ["C", 0.5037, 0.3397, 0.0147], ["C", 0.6679, 0.6721, 0.0143], ["C", 0.8371, 0.0055, 0.0138], ["C", 0.6692, 0.1709, 0.0146], ["C", 0.8377, 0.506, 0.0128], ["C", 0.0008, 0.836, 0.0148], ["C", 0.0028, 0.3362, 0.0147], ["Si", 0.1667, 0.667, 0.0578], ["Si", 0.3338, 0.9996, 0.0579], ["Si", 0.1672, 0.1671, 0.0587], ["Si", 0.3336, 0.5006, 0.0576], ["Si", 0.5, 0.8337, 0.0578], ["Si", 0.5008, 0.3348, 0.0582], ["Si", 0.6668, 0.6676, 0.0579], ["Si", 0.8338, 0.0008, 0.0579], ["Si", 0.6669, 0.1672, 0.0581], ["Si", 0.8345, 0.5014, 0.0574], ["Si", 0.9999, 0.8334, 0.0582], ["Si", 0.0004, 0.3339, 0.0582], ["C", 0.1667, 0.5, 0.0726], ["C", 0.3333, 0.8333, 0.0726], ["C", 0.1667, 1.0, 0.0726], ["C", 0.3333, 0.3333, 0.0726], ["C", 0.5, 0.6667, 0.0726], ["C", 0.5, 0.1667, 0.0726], ["C", 0.6667, 0.5, 0.0726], ["C", 0.8333, 0.8333, 0.0726], ["C", 0.6667, 1.0, 0.0726], ["C", 0.8333, 0.3333, 0.0726], ["C", 0.0, 0.6667, 0.0726], ["C", 0.0, 0.1667, 0.0726], ["Si", 0.1667, 0.5, 0.1163], ["Si", 0.3333, 0.8333, 0.1163], ["Si", 0.1667, 1.0, 0.1163], ["Si", 0.3333, 0.3333, 0.1163], ["Si", 0.5, 0.6667, 0.1163], ["Si", 0.5, 0.1667, 0.1163], ["Si", 0.6667, 0.5, 0.1163], ["Si", 0.8333, 0.8333, 0.1163], ["Si", 0.6667, 1.0, 0.1163], ["Si", 0.8333, 0.3333, 0.1163], ["Si", 0.0, 0.6667, 0.1163], ["Si", 0.0, 0.1667, 0.1163], ["C", 0.1667, 0.6667, 0.1309], ["C", 0.3333, 0.0, 0.1309], ["C", 0.1667, 0.1667, 0.1309], ["C", 0.3333, 0.5, 0.1309], ["C", 0.5, 0.8333, 0.1309], ["C", 0.5, 0.3333, 0.1309], ["C", 0.6667, 0.6667, 0.1309], ["C", 0.8333, 0.0, 0.1309], ["C", 0.6667, 0.1667, 0.1309], ["C", 0.8333, 0.5, 0.1309], ["C", 0.0, 0.8333, 0.1309], ["C", 0.0, 0.3333, 0.1309], ["Si", 0.1667, 0.6667, 0.1745], ["Si", 0.3333, 0.0, 0.1745], ["Si", 0.1667, 0.1667, 0.1745], ["Si", 0.3333, 0.5, 0.1745], ["Si", 0.5, 0.8333, 0.1745], ["Si", 0.5, 0.3333, 0.1745], ["Si", 0.6667, 0.6667, 0.1745], ["Si", 0.8333, 0.0, 0.1745], ["Si", 0.6667, 0.1667, 0.1745], ["Si", 0.8333, 0.5, 0.1745], ["Si", 0.0, 0.8333, 0.1745], ["Si", 0.0, 0.3333, 0.1745], ["C", 1.0, 0.5, 0.1889], ["C", 0.1667, 0.8333, 0.1889], ["C", 0.0, 0.0, 0.1889], ["C", 0.1667, 0.3333, 0.1889], ["C", 0.3333, 0.6667, 0.1889], ["C", 0.3333, 0.1667, 0.1889], ["C", 0.5, 0.5, 0.1889], ["C", 0.6667, 0.8333, 0.1889], ["C", 0.5, 1.0, 0.1889], ["C", 0.6667, 0.3333, 0.1889], ["C", 0.8333, 0.6667, 0.1889], ["C", 0.8333, 0.1667, 0.1889], ["Si", 1.0, 0.5, 0.2327], ["Si", 0.1667, 0.8333, 0.2327], ["Si", 0.0, 0.0, 0.2327], ["Si", 0.1667, 0.3333, 0.2327], ["Si", 0.3333, 0.6667, 0.2327], ["Si", 0.3333, 0.1667, 0.2327], ["Si", 0.5, 0.5, 0.2327], ["Si", 0.6667, 0.8333, 0.2327], ["Si", 0.5, 1.0, 0.2327], ["Si", 0.6667, 0.3333, 0.2327], ["Si", 0.8333, 0.6667, 0.2327], ["Si", 0.8333, 0.1667, 0.2327], ["C", 0.1667, 0.6667, 0.2472], ["C", 0.3333, 0.0, 0.2472], ["C", 0.1667, 0.1667, 0.2472], ["C", 0.3333, 0.5, 0.2472], ["C", 0.5, 0.8333, 0.2472], ["C", 0.5, 0.3333, 0.2472], ["C", 0.6667, 0.6667, 0.2472], ["C", 0.8333, 0.0, 0.2472], ["C", 0.6667, 0.1667, 0.2472], ["C", 0.8333, 0.5, 0.2472], ["C", 0.0, 0.8333, 0.2472], ["C", 0.0, 0.3333, 0.2472], ["H", 0.1667, 0.6667, 0.272], ["H", 0.3333, 0.0, 0.272], ["H", 0.1667, 0.1667, 0.272], ["H", 0.3333, 0.5, 0.272], ["H", 0.5, 0.8333, 0.272], ["H", 0.5, 0.3333, 0.272], ["H", 0.6667, 0.6667, 0.272], ["H", 0.8333, 0.0, 0.272], ["H", 0.6667, 0.1667, 0.272], ["H", 0.8333, 0.5, 0.272], ["H", 0.0, 0.8333, 0.272], ["H", 0.0, 0.3333, 0.272], ["O", 0.0775, 0.0011, 0.9073], ["O", 0.5162, 0.5248, 0.9613], ["O", 0.6388, 0.88, 0.9016], ["O", 0.5963, 0.3003, 0.7857], ["O", 0.8054, 0.4332, 0.8985], ["O", 0.3262, 0.1523, 0.672], ["O", 0.3261, 0.6779, 0.9613], ["O", 0.818, 0.8358, 0.7256], ["O", 0.9691, 0.6622, 0.7217], ["Hf", 0.8231, 0.469, 0.7], ["O", 0.9799, 0.4961, 0.6708], ["O", 0.4629, 0.7738, 0.8407], ["O", 0.5139, 0.9813, 0.7809], ["O", 0.1745, 0.3499, 0.6713], ["Hf", 0.0942, 0.964, 0.8228], ["Hf", 0.6041, 0.9462, 0.8192], ["Hf", 0.6223, 0.6868, 0.9302], ["O", 0.0212, 0.4919, 0.9609], ["O", 0.1559, 0.3099, 0.9623], ["O", 0.4476, 0.608, 0.9004], ["O", 0.1488, 0.826, 0.9618], ["O", 0.1229, 0.3508, 0.7922], ["O", 0.6712, 0.8539, 0.9613], ["O", 0.5552, 0.3393, 0.855], ["O", 0.8411, 0.1846, 0.9617], ["Hf", 0.83, 0.8273, 0.7716], ["O", 0.3356, 0.8202, 0.9013], ["O", 0.7616, 0.6209, 0.7853], ["Hf", 0.7505, 0.3089, 0.8602], ["O", 0.0471, 0.7947, 0.7902], ["O", 0.1126, 0.5125, 0.9049], ["O", 0.1594, 0.844, 0.6707], ["O", 0.8271, 0.191, 0.7854], ["O", 0.3958, 0.2471, 0.9074], ["Ga", 0.9938, 0.8412, 0.9387], ["O", 0.0178, 0.7153, 0.9106], ["O", 0.9794, 0.1855, 0.7298], ["O", 0.6772, 0.8354, 0.6723], ["Hf", 0.6454, 0.6566, 0.6989], ["Hf", 0.3459, 0.0145, 0.7007], ["O", 0.3227, 0.6852, 0.7793], ["Hf", 0.6387, 0.1638, 0.756], ["O", 0.9443, 0.8192, 0.8526], ["O", 0.9235, 0.3024, 0.8485], ["O", 0.1489, 0.5183, 0.7299], ["O", 0.6022, 0.1251, 0.8356], ["Ga", 0.911, 0.5985, 0.8032], ["O", 0.7893, 0.0003, 0.8417], ["O", 0.0259, 0.0089, 0.963], ["O", 0.4804, 0.6511, 0.7232], ["Hf", 0.9019, 0.983, 0.8811], ["O", 0.4842, 0.5156, 0.6713], ["O", 0.9784, 0.978, 0.6742], ["O", 0.9994, 0.5344, 0.7769], ["O", 0.2032, 0.3212, 0.9048], ["Hf", 0.9616, 0.1866, 0.8198], ["O", 0.629, 0.5216, 0.9026], ["Hf", 0.2078, 0.1721, 0.933], ["O", 0.4791, 0.9933, 0.6709], ["O", 0.065, 0.1108, 0.8488], ["Hf", 0.0326, 0.3396, 0.9289], ["O", 0.3204, 0.6682, 0.6692], ["O", 0.3012, 0.0777, 0.8191], ["O", 0.153, 0.9224, 0.7285], ["O", 0.8171, 0.7905, 0.9062], ["Hf", 0.1369, 0.727, 0.7503], ["Ga", 0.4879, 0.2099, 0.8227], ["O", 0.6693, 0.3479, 0.6704], ["Hf", 0.9933, 0.3474, 0.7551], ["O", 0.6533, 0.8301, 0.7835], ["Ga", 0.0121, 0.8352, 0.6968], ["Hf", 0.8362, 0.0362, 0.7027], ["Hf", 0.1871, 0.6897, 0.9299], ["Hf", 0.3225, 0.5171, 0.8011], ["O", 0.3318, 0.8284, 0.7275], ["O", 0.8282, 0.6965, 0.9611], ["O", 0.5257, 0.014, 0.9616], ["Hf", 0.2842, 0.5196, 0.6978], ["O", 0.6677, 0.3401, 0.9627], ["O", 0.8298, 0.1591, 0.6703], ["O", 0.8949, 0.1373, 0.9077], ["O", 0.6409, 0.1692, 0.9022], ["O", 0.4889, 0.1537, 0.7296], ["Ga", 0.4517, 0.7704, 0.8826], ["Hf", 0.402, 0.4152, 0.8817], ["O", 0.3406, 0.4508, 0.8421], ["O", 0.6635, 0.0022, 0.73], ["Hf", 0.4876, 0.8168, 0.7501], ["O", 0.4435, 0.4723, 0.7768], ["O", 0.8245, 0.664, 0.6725], ["Hf", 0.8528, 0.6368, 0.8826], ["O", 0.9747, 0.0078, 0.7926], ["O", 0.8129, 0.3322, 0.733], ["Ga", 0.5998, 0.4587, 0.7667], ["O", 0.6642, 0.5092, 0.7259], ["Hf", 0.6043, 0.3248, 0.9207], ["O", 0.8538, 0.526, 0.8419], ["O", 0.3444, 0.1738, 0.9643], ["Hf", 0.6791, 0.043, 0.9314]]}, "structure_after_r2scan": {"lattice_angstrom": [[9.228, 5.328, 0.0], [-9.228, 5.328, 0.0], [0.0, 0.0, 43.285]], "sites_fractional": [["Si", 0.9956, 0.4966, 0.6331], ["Si", 0.1645, 0.8321, 0.6327], ["Si", 0.996, 0.9951, 0.6346], ["Si", 0.1643, 0.3318, 0.6334], ["Si", 0.3296, 0.6662, 0.6316], ["Si", 0.3299, 0.1616, 0.6348], ["Si", 0.4934, 0.4973, 0.6325], ["Si", 0.6658, 0.8321, 0.6338], ["Si", 0.4953, 0.9968, 0.6338], ["Si", 0.6629, 0.3315, 0.6329], ["Si", 0.8303, 0.6624, 0.6324], ["Si", 0.8304, 0.1645, 0.633], ["C", 0.1626, 0.6648, 0.6185], ["C", 0.3305, 0.9977, 0.6182], ["C", 0.163, 0.163, 0.6203], ["C", 0.3297, 0.4985, 0.6179], ["C", 0.4995, 0.832, 0.6192], ["C", 0.4951, 0.3308, 0.6195], ["C", 0.6638, 0.6641, 0.6192], ["C", 0.8319, 0.9976, 0.6191], ["C", 0.6634, 0.1644, 0.6192], ["C", 0.8303, 0.4979, 0.6181], ["C", 0.9963, 0.8305, 0.6191], ["C", 0.9977, 0.3312, 0.6189], ["Si", 0.1658, 0.6663, 0.5749], ["Si", 0.333, 0.9998, 0.5751], ["Si", 0.1657, 0.1656, 0.5758], ["Si", 0.3326, 0.4995, 0.5747], ["Si", 0.5003, 0.8334, 0.5752], ["Si", 0.4987, 0.3325, 0.5754], ["Si", 0.6661, 0.6662, 0.5751], ["Si", 0.8333, 0.9995, 0.5753], ["Si", 0.6659, 0.1661, 0.5753], ["Si", 0.8329, 0.4997, 0.5748], ["Si", 0.9994, 0.833, 0.5751], ["Si", 0.9997, 0.333, 0.5752], ["C", 0.1667, 0.5, 0.5605], ["C", 0.3333, 0.8333, 0.5605], ["C", 0.1667, 1.0, 0.5605], ["C", 0.3333, 0.3333, 0.5605], ["C", 0.5, 0.6667, 0.5605], ["C", 0.5, 0.1667, 0.5605], ["C", 0.6667, 0.5, 0.5605], ["C", 0.8333, 0.8333, 0.5605], ["C", 0.6667, 1.0, 0.5605], ["C", 0.8333, 0.3333, 0.5605], ["C", 0.0, 0.6667, 0.5605], ["C", 0.0, 0.1667, 0.5605], ["Si", 0.1667, 0.5, 0.5168], ["Si", 0.3333, 0.8333, 0.5168], ["Si", 0.1667, 1.0, 0.5168], ["Si", 0.3333, 0.3333, 0.5168], ["Si", 0.5, 0.6667, 0.5168], ["Si", 0.5, 0.1667, 0.5168], ["Si", 0.6667, 0.5, 0.5168], ["Si", 0.8333, 0.8333, 0.5168], ["Si", 0.6667, 1.0, 0.5168], ["Si", 0.8333, 0.3333, 0.5168], ["Si", 0.0, 0.6667, 0.5168], ["Si", 0.0, 0.1667, 0.5168], ["C", 0.1667, 0.6667, 0.5022], ["C", 0.3333, 0.0, 0.5022], ["C", 0.1667, 0.1667, 0.5022], ["C", 0.3333, 0.5, 0.5022], ["C", 0.5, 0.8333, 0.5022], ["C", 0.5, 0.3333, 0.5022], ["C", 0.6667, 0.6667, 0.5022], ["C", 0.8333, 0.0, 0.5022], ["C", 0.6667, 0.1667, 0.5022], ["C", 0.8333, 0.5, 0.5022], ["C", 0.0, 0.8333, 0.5022], ["C", 0.0, 0.3333, 0.5022], ["Si", 0.1667, 0.6667, 0.4586], ["Si", 0.3333, 0.0, 0.4586], ["Si", 0.1667, 0.1667, 0.4586], ["Si", 0.3333, 0.5, 0.4586], ["Si", 0.5, 0.8333, 0.4586], ["Si", 0.5, 0.3333, 0.4586], ["Si", 0.6667, 0.6667, 0.4586], ["Si", 0.8333, 0.0, 0.4586], ["Si", 0.6667, 0.1667, 0.4586], ["Si", 0.8333, 0.5, 0.4586], ["Si", 0.0, 0.8333, 0.4586], ["Si", 0.0, 0.3333, 0.4586], ["C", 1.0, 0.5, 0.4442], ["C", 0.1667, 0.8333, 0.4442], ["C", 0.0, 0.0, 0.4442], ["C", 0.1667, 0.3333, 0.4442], ["C", 0.3333, 0.6667, 0.4442], ["C", 0.3333, 0.1667, 0.4442], ["C", 0.5, 0.5, 0.4442], ["C", 0.6667, 0.8333, 0.4442], ["C", 0.5, 1.0, 0.4442], ["C", 0.6667, 0.3333, 0.4442], ["C", 0.8333, 0.6667, 0.4442], ["C", 0.8333, 0.1667, 0.4442], ["Si", 1.0, 0.5, 0.4004], ["Si", 0.1667, 0.8333, 0.4004], ["Si", 0.0, 0.0, 0.4004], ["Si", 0.1667, 0.3333, 0.4004], ["Si", 0.3333, 0.6667, 0.4004], ["Si", 0.3333, 0.1667, 0.4004], ["Si", 0.5, 0.5, 0.4004], ["Si", 0.6667, 0.8333, 0.4004], ["Si", 0.5, 1.0, 0.4004], ["Si", 0.6667, 0.3333, 0.4004], ["Si", 0.8333, 0.6667, 0.4004], ["Si", 0.8333, 0.1667, 0.4004], ["C", 0.1667, 0.6667, 0.3859], ["C", 0.3333, 0.0, 0.3859], ["C", 0.1667, 0.1667, 0.3859], ["C", 0.3333, 0.5, 0.3859], ["C", 0.5, 0.8333, 0.3859], ["C", 0.5, 0.3333, 0.3859], ["C", 0.6667, 0.6667, 0.3859], ["C", 0.8333, 0.0, 0.3859], ["C", 0.6667, 0.1667, 0.3859], ["C", 0.8333, 0.5, 0.3859], ["C", 0.0, 0.8333, 0.3859], ["C", 0.0, 0.3333, 0.3859], ["H", 0.1667, 0.6667, 0.3611], ["H", 0.3333, 0.0, 0.3611], ["H", 0.1667, 0.1667, 0.3611], ["H", 0.3333, 0.5, 0.3611], ["H", 0.5, 0.8333, 0.3611], ["H", 0.5, 0.3333, 0.3611], ["H", 0.6667, 0.6667, 0.3611], ["H", 0.8333, 0.0, 0.3611], ["H", 0.6667, 0.1667, 0.3611], ["H", 0.8333, 0.5, 0.3611], ["H", 0.0, 0.8333, 0.3611], ["H", 0.0, 0.3333, 0.3611], ["Si", 0.0053, 0.4996, 0.9987], ["Si", 0.1665, 0.833, 0.0002], ["Si", 0.0058, 0.0022, 0.0008], ["Si", 0.1677, 0.3307, 0.0007], ["Si", 0.3345, 0.6693, 0.9989], ["Si", 0.3387, 0.1682, 0.0015], ["Si", 0.5031, 0.5038, 0.9992], ["Si", 0.6694, 0.8377, 0.0002], ["Si", 0.5051, 0.0025, 0.9991], ["Si", 0.6687, 0.3358, 1.0], ["Si", 0.8334, 0.6715, 0.999], ["Si", 0.8369, 0.1718, 0.0003], ["C", 0.1679, 0.6675, 0.0143], ["C", 0.3361, 0.9991, 0.0139], ["C", 0.1705, 0.1676, 0.0154], ["C", 0.3342, 0.5008, 0.0132], ["C", 0.502, 0.8349, 0.0141], ["C", 0.5036, 0.3375, 0.0146], ["C", 0.6682, 0.67, 0.0144], ["C", 0.8374, 0.0037, 0.0138], ["C", 0.6694, 0.1697, 0.0145], ["C", 0.8376, 0.5038, 0.0125], ["C", 0.0009, 0.834, 0.0147], ["C", 0.0031, 0.3345, 0.0147], ["Si", 0.1666, 0.6666, 0.0578], ["Si", 0.3339, 0.9992, 0.0579], ["Si", 0.1672, 0.1668, 0.0586], ["Si", 0.3334, 0.5001, 0.0576], ["Si", 0.5, 0.8334, 0.0578], ["Si", 0.5008, 0.3345, 0.0581], ["Si", 0.6668, 0.6671, 0.058], ["Si", 0.8339, 0.0006, 0.0579], ["Si", 0.667, 0.1671, 0.058], ["Si", 0.8344, 0.501, 0.0573], ["Si", 0.9998, 0.833, 0.0582], ["Si", 0.0004, 0.3336, 0.0582], ["C", 0.1667, 0.5, 0.0726], ["C", 0.3333, 0.8333, 0.0726], ["C", 0.1667, 1.0, 0.0726], ["C", 0.3333, 0.3333, 0.0726], ["C", 0.5, 0.6667, 0.0726], ["C", 0.5, 0.1667, 0.0726], ["C", 0.6667, 0.5, 0.0726], ["C", 0.8333, 0.8333, 0.0726], ["C", 0.6667, 1.0, 0.0726], ["C", 0.8333, 0.3333, 0.0726], ["C", 0.0, 0.6667, 0.0726], ["C", 0.0, 0.1667, 0.0726], ["Si", 0.1667, 0.5, 0.1163], ["Si", 0.3333, 0.8333, 0.1163], ["Si", 0.1667, 1.0, 0.1163], ["Si", 0.3333, 0.3333, 0.1163], ["Si", 0.5, 0.6667, 0.1163], ["Si", 0.5, 0.1667, 0.1163], ["Si", 0.6667, 0.5, 0.1163], ["Si", 0.8333, 0.8333, 0.1163], ["Si", 0.6667, 1.0, 0.1163], ["Si", 0.8333, 0.3333, 0.1163], ["Si", 0.0, 0.6667, 0.1163], ["Si", 0.0, 0.1667, 0.1163], ["C", 0.1667, 0.6667, 0.1309], ["C", 0.3333, 0.0, 0.1309], ["C", 0.1667, 0.1667, 0.1309], ["C", 0.3333, 0.5, 0.1309], ["C", 0.5, 0.8333, 0.1309], ["C", 0.5, 0.3333, 0.1309], ["C", 0.6667, 0.6667, 0.1309], ["C", 0.8333, 0.0, 0.1309], ["C", 0.6667, 0.1667, 0.1309], ["C", 0.8333, 0.5, 0.1309], ["C", 0.0, 0.8333, 0.1309], ["C", 0.0, 0.3333, 0.1309], ["Si", 0.1667, 0.6667, 0.1745], ["Si", 0.3333, 0.0, 0.1745], ["Si", 0.1667, 0.1667, 0.1745], ["Si", 0.3333, 0.5, 0.1745], ["Si", 0.5, 0.8333, 0.1745], ["Si", 0.5, 0.3333, 0.1745], ["Si", 0.6667, 0.6667, 0.1745], ["Si", 0.8333, 0.0, 0.1745], ["Si", 0.6667, 0.1667, 0.1745], ["Si", 0.8333, 0.5, 0.1745], ["Si", 0.0, 0.8333, 0.1745], ["Si", 0.0, 0.3333, 0.1745], ["C", 1.0, 0.5, 0.1889], ["C", 0.1667, 0.8333, 0.1889], ["C", 0.0, 0.0, 0.1889], ["C", 0.1667, 0.3333, 0.1889], ["C", 0.3333, 0.6667, 0.1889], ["C", 0.3333, 0.1667, 0.1889], ["C", 0.5, 0.5, 0.1889], ["C", 0.6667, 0.8333, 0.1889], ["C", 0.5, 1.0, 0.1889], ["C", 0.6667, 0.3333, 0.1889], ["C", 0.8333, 0.6667, 0.1889], ["C", 0.8333, 0.1667, 0.1889], ["Si", 1.0, 0.5, 0.2327], ["Si", 0.1667, 0.8333, 0.2327], ["Si", 0.0, 0.0, 0.2327], ["Si", 0.1667, 0.3333, 0.2327], ["Si", 0.3333, 0.6667, 0.2327], ["Si", 0.3333, 0.1667, 0.2327], ["Si", 0.5, 0.5, 0.2327], ["Si", 0.6667, 0.8333, 0.2327], ["Si", 0.5, 1.0, 0.2327], ["Si", 0.6667, 0.3333, 0.2327], ["Si", 0.8333, 0.6667, 0.2327], ["Si", 0.8333, 0.1667, 0.2327], ["C", 0.1667, 0.6667, 0.2472], ["C", 0.3333, 0.0, 0.2472], ["C", 0.1667, 0.1667, 0.2472], ["C", 0.3333, 0.5, 0.2472], ["C", 0.5, 0.8333, 0.2472], ["C", 0.5, 0.3333, 0.2472], ["C", 0.6667, 0.6667, 0.2472], ["C", 0.8333, 0.0, 0.2472], ["C", 0.6667, 0.1667, 0.2472], ["C", 0.8333, 0.5, 0.2472], ["C", 0.0, 0.8333, 0.2472], ["C", 0.0, 0.3333, 0.2472], ["H", 0.1667, 0.6667, 0.272], ["H", 0.3333, 0.0, 0.272], ["H", 0.1667, 0.1667, 0.272], ["H", 0.3333, 0.5, 0.272], ["H", 0.5, 0.8333, 0.272], ["H", 0.5, 0.3333, 0.272], ["H", 0.6667, 0.6667, 0.272], ["H", 0.8333, 0.0, 0.272], ["H", 0.6667, 0.1667, 0.272], ["H", 0.8333, 0.5, 0.272], ["H", 0.0, 0.8333, 0.272], ["H", 0.0, 0.3333, 0.272], ["O", 0.0831, 0.9929, 0.9075], ["O", 0.5166, 0.5212, 0.9615], ["O", 0.6415, 0.872, 0.9023], ["O", 0.6053, 0.2886, 0.7859], ["O", 0.81, 0.4237, 0.8989], ["O", 0.3285, 0.1474, 0.6722], ["O", 0.3282, 0.6761, 0.9615], ["O", 0.8274, 0.8298, 0.7249], ["O", 0.9709, 0.6544, 0.721], ["Hf", 0.8246, 0.4597, 0.6998], ["O", 0.9814, 0.4915, 0.6706], ["O", 0.4712, 0.7647, 0.8418], ["O", 0.5238, 0.9724, 0.781], ["O", 0.1768, 0.3467, 0.6711], ["Hf", 0.1009, 0.9558, 0.8231], ["Hf", 0.6117, 0.9306, 0.8191], ["Hf", 0.6283, 0.6816, 0.9308], ["O", 0.0233, 0.489, 0.961], ["O", 0.1555, 0.3061, 0.9622], ["O", 0.4504, 0.6016, 0.9013], ["O", 0.1496, 0.8218, 0.9619], ["O", 0.13, 0.3397, 0.7915], ["O", 0.6726, 0.8489, 0.9616], ["O", 0.5684, 0.323, 0.8553], ["O", 0.842, 0.1812, 0.9618], ["Hf", 0.8425, 0.8168, 0.7712], ["O", 0.3393, 0.8164, 0.9016], ["O", 0.7635, 0.6079, 0.7851], ["Hf", 0.7565, 0.2975, 0.8607], ["O", 0.0441, 0.7855, 0.7892], ["O", 0.1189, 0.5093, 0.9051], ["O", 0.1604, 0.8394, 0.6707], ["O", 0.8367, 0.1842, 0.7846], ["O", 0.3964, 0.2399, 0.9075], ["Ga", 0.9967, 0.8356, 0.9389], ["O", 0.0185, 0.7067, 0.9113], ["O", 0.9884, 0.1823, 0.7288], ["O", 0.6797, 0.8297, 0.6722], ["Hf", 0.6494, 0.6506, 0.6987], ["Hf", 0.3489, 0.01, 0.7007], ["O", 0.3418, 0.6745, 0.7806], ["Hf", 0.6462, 0.1541, 0.7558], ["O", 0.9525, 0.8103, 0.8526], ["O", 0.9305, 0.2914, 0.8482], ["O", 0.1548, 0.5152, 0.7296], ["O", 0.6135, 0.1113, 0.8355], ["Ga", 0.9138, 0.5877, 0.8033], ["O", 0.7972, 0.989, 0.8415], ["O", 0.0256, 0.0039, 0.9628], ["O", 0.4855, 0.6443, 0.723], ["Hf", 0.9103, 0.9771, 0.8811], ["O", 0.4869, 0.5117, 0.671], ["O", 0.9812, 0.9749, 0.6737], ["O", 0.0082, 0.5294, 0.7769], ["O", 0.2049, 0.316, 0.9049], ["Hf", 0.9679, 0.1769, 0.8191], ["O", 0.6314, 0.5121, 0.9029], ["Hf", 0.2074, 0.1664, 0.9334], ["O", 0.4802, 0.9882, 0.671], ["O", 0.0737, 0.1037, 0.8486], ["Hf", 0.0322, 0.3356, 0.929], ["O", 0.3215, 0.6632, 0.6695], ["O", 0.3086, 0.0625, 0.819], ["O", 0.154, 0.9155, 0.7281], ["O", 0.8192, 0.7822, 0.9051], ["Hf", 0.1373, 0.7185, 0.7493], ["Ga", 0.4962, 0.1928, 0.8231], ["O", 0.6699, 0.3442, 0.6703], ["Hf", 0.0007, 0.341, 0.7548], ["O", 0.6662, 0.8221, 0.7829], ["Ga", 0.0119, 0.8296, 0.6965], ["Hf", 0.8423, 0.032, 0.7023], ["Hf", 0.1904, 0.686, 0.9303], ["Hf", 0.331, 0.5002, 0.8007], ["O", 0.3363, 0.8237, 0.7287], ["O", 0.8281, 0.694, 0.9609], ["O", 0.5275, 0.0105, 0.9615], ["Hf", 0.2899, 0.5147, 0.6975], ["O", 0.6663, 0.3355, 0.9623], ["O", 0.8318, 0.1549, 0.6705], ["O", 0.9004, 0.1286, 0.9081], ["O", 0.6466, 0.1602, 0.9025], ["O", 0.4954, 0.1457, 0.7296], ["Ga", 0.4558, 0.7649, 0.8835], ["Hf", 0.4025, 0.4096, 0.8831], ["O", 0.3567, 0.441, 0.8417], ["O", 0.6695, 0.9934, 0.7296], ["Hf", 0.4931, 0.808, 0.7503], ["O", 0.4445, 0.4507, 0.7753], ["O", 0.8275, 0.6594, 0.6721], ["Hf", 0.856, 0.6268, 0.8827], ["O", 0.9815, 0.9989, 0.7926], ["O", 0.8195, 0.3252, 0.7327], ["Ga", 0.6053, 0.4444, 0.7662], ["O", 0.6679, 0.5016, 0.7254], ["Hf", 0.6049, 0.3137, 0.9202], ["O", 0.8614, 0.5173, 0.8421], ["O", 0.344, 0.1695, 0.9643], ["Hf", 0.6817, 0.034, 0.9323]]}, "definitions": "The barrier for holes is the channel's valence edge less the insulator's, and that for electrons is the insulator's conduction edge less the channel's. By our own rule, the glass's valence edge passes over one filled level for every 20 anions, which in oxides usually puts it 0.2 to 0.7 eV under the highest, and with nitrogen can put it further. Its conduction edge passes over up to as many empty levels that are spread over fewer than ten atoms.", "run_times": ["r²SCAN and HSE06 on the channel's crystal (8 atoms): 8 s on 16 vCPUs (Intel Xeon).", "melt, quench and vibrations of the glass with PET-MAD, 6 runs (116 atoms): 2,748 to 3,529 s each on 4 vCPUs (AMD EPYC).", "r²SCAN relaxation of the glass in the DFT code, 6 runs (116 atoms): 183 to 1,103 s each on 16 vCPUs (AMD EPYC).", "levels of the glass in the DFT code, once with HSE06 and twice with dielectric-dependent PBE0, 6 runs (116 atoms): 951 to 1,694 s each on 16 vCPUs (AMD EPYC).", "melt and quench of the insulator on the channel with PET-MAD, 10 runs (267 atoms): 1,238 to 2,472 s each on 16 vCPUs (AMD EPYC).", "r²SCAN relaxation of the stack in the DFT code, 10 runs (363 atoms): 192 to 507 s each on 16 vCPUs (AMD EPYC)."]}